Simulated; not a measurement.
{"formula": "KZnAs", "space_group": "P-6m2", "property": "electric field gradients and quadrupole couplings", "method": {"name": "r²SCAN+rVV10", "program": "dft", "known_error": "In our tests on 74 crystals, 83 quadrupole couplings of various elements lay typically 10% from the measured ones, and within 25% four times in five, though small ones can be far off."}, "notes": ["The gradients are for atoms at rest. Vzz is the tensor's principal value of largest size. A coupling is the size of eQVzz/h, for the isotope's tabulated quadrupole moment Q (Stone, IAEA, INDC(NDS)-0833, 2021).", "The remaining notes are on the crystal's structure and ground state.", "A real form can lie above another if it is made at high pressure or temperature. DFT can also misrank two forms, as r²SCAN puts rutile above anatase, and hcp Co above bcc."], "caution": "The crystal's structure or ground state is in some doubt; see the notes after the results.", "values": {"sites": {"K": {"Vzz_1e21_V_per_m2": -1.63, "asymmetry": 0.0, "isotope": "39K", "quadrupole_coupling_size_MHz": 2.37, "highest_NQR_line_MHz": 1.19}, "Zn": {"Vzz_1e21_V_per_m2": 12.7, "asymmetry": 0.0, "isotope": "67Zn", "quadrupole_coupling_size_MHz": 37.4, "highest_NQR_line_MHz": 11.2}, "As": {"Vzz_1e21_V_per_m2": -5.01, "asymmetry": 0.0, "Vzz_axis": "along c", "isotope": "75As", "quadrupole_coupling_size_MHz": 37.7, "highest_NQR_line_MHz": 18.8}}}, "structure": {"cell": {"a": 4.185, "c": 5.116}, "sites": [["K", "1a", 0, 0, 0], ["Zn", "1d", "1/3", "2/3", 0.5], ["As", "1f", "2/3", "1/3", 0.5]], "relaxed_in": "r²SCAN+rVV10", "starting_structure": "a calculated one from the Materials Project"}, "ground_state": {"method": "r²SCAN+rVV10", "program": "dft", "energy_above_hull_meV_per_atom": 10, "magnetic_order": "none"}, "notes_on_the_results": {"notes": ["By Löwdin's projections, As's p orbital along the axis of Vzz holds 1.69 electrons, and the two across it 1.52 each on average. These counts move charge from anions to cations, so they compare only between sites with like neighbours, and to about 0.03 electron. In our tests an imbalance of under 0.2 electron followed the gradient poorly.", "The remaining notes are on the crystal's structure and ground state.", "The crystal lies 10 meV per atom above another structure of this formula, a measured one (COD 7221178) in space group P6_3/mmc.", "At its size, the gap in r²SCAN+rVV10 is typically 20 to 40% too narrow, by our tests, and can be under half the real one."]}, "run_times": {"this_property": ["r²SCAN+rVV10 single point with electric field gradients (3 atoms, 648 k-points): 8 s on 4 vCPUs (AMD EPYC).", "r²SCAN+rVV10 single point (3 atoms, 648 k-points): 8 s on 4 vCPUs (AMD EPYC).", "Together these used 64 vCPU-seconds."]}}